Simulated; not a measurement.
{"material": "amorphous Ti₀.₉Sc₀.₁O₁.₉₅ on monolayer MoTe₂", "family": "amorphous insulators on monolayer channels", "design": {"channel": "MoTe2", "host": "Ti", "guest": "Sc", "share": 0.1, "nitrogen": 0}, "what": "band alignment of amorphous Ti₀.₉Sc₀.₁O₁.₉₅ and monolayer MoTe₂, as the mean of 15 stacks", "method": "A stack is periodic, with one perfect trigonal prismatic sheet of 12 formula units between the two faces of a film of the insulator. The film was melted and quenched alone by the learned potential PET-MAD, with every mass set to 25 u, and four hydrogens on each face, which extra anions balance (two H₂O in an oxide). Restraints kept it within 21 Å, the anions apart, and each hydrogen on an anion near its face. That potential, with D3's dispersion, laid the sheet on the film and set the stack's height. Then r²SCAN+rVV10 relaxed its atoms for up to about eight steps at Γ, and r²SCAN at one other k-point lined up the sheet and the film's middle by the potentials at their atoms. The insulator's edges are medians over 6 cells of the glass alone, which PET-MAD quenched and r²SCAN relaxed. They are from PBE0 with 1/ε∞ of exact exchange, in one snapshot of PET-MAD's zero-point and 300 K vibrations. The sheet is cut from the 2H crystal, as r²SCAN+rVV10 relaxes that. Its edges are the free sheet's in HSE06, each moved as spin–orbit coupling moves r²SCAN's. The code is our DFT code, but for the crystal, the spin–orbit shifts and the glass's ε∞, which are VASP's. VASP is version 6.6.1, in our patched build r9 for the channel, and our patched build r10 for the permittivity. Stacks and cells of the glass are tested by their structures, with limits of our own, and those that fail are left out of the means. A stack fails if its film flew apart in the melt, if its film is polarised, if it holds a molecule of N₂, or if it partly crystallised. A cell of the glass fails for either of the last two reasons, and also counts as partly crystallised if neighbouring cations' bond-order vectors q₆ overlap by over 0.5 on average. One with a bond between two anions is also run in r²SCAN on 2×2×2 k-points, and fails unless it has a gap of at least 0.5 eV there. Any that fail several tests are counted under only one. The method's own check against measurements was made without these tests. A film counts as polarised if its ions' formal charges, such as −2 for O, add up to a dipole of over 15 e Å, or if its potential varies by over 1 eV with depth. That potential is r²SCAN's at the atoms, less the bulk glass's, averaged over each of six layers 3 Å deep, and without the part that the two surfaces share in the median of this design's films. In 1 of the 6 cells of the glass that count, the relaxation stopped with a force of over 0.1 eV/Å left. The largest is 0.51 eV/Å. In 4 of the 6 cells of the glass that count, the conduction edge passes over a different number of empty levels in the snapshot than at rest, so its shift with the vibrations is partly a change of level. PET-MAD gives forces in two ways, as the gradient of its energy and by a quicker direct prediction, which needn't agree with it. The glass alone was quenched with the gradient. The stacks, and the glasses in the method's own check against measurements, were quenched with the direct forces. The optical permittivity is from r²SCAN in VASP.", "check_against_measurements": {"summary": "This method failed its check, against 20 barriers for holes by photoemission on MoS₂ and WS₂ of one or more layers. A change of insulator was 1.31 eV off (root mean square), where 0.5 was allowed and predicting no change gives 1.28. The values were 1.0 eV off, and the worst, one each of TiO₂ and ZnO, 2.5 eV. Three changes of channel on silica were 0.95 eV off, against 0.57. Six conduction edges by internal photoemission were from 0.4 eV too low to 1.4 eV too high. These figures are from before hydrogen was tethered to the anions in the melt. The channel's gap, which the barrier for electrons subtracts, is unchecked, as are the density, the permittivity and the bonds.", "properties": {}}, "caveats": ["A stack has a gap if r²SCAN gives it over 0.3 eV at its one k-point. The others are averaged in, and the mean is unsound if they are the majority.", "By our own rule, a cell is partly crystallised if its cations' strongest Bragg peak is over half a perfect crystal's. Glassy ones have 0.15 to 0.4 of it, and some lie between.", "The hybrid's gaps of these glasses can miss those of real films by about 2 eV either way. Silica's is 9.9 eV against a measured 8.9 (Afanas'ev and Stesmans, 2000).", "The quick quench leaves defects in some films, such as molecules of water, or silicon with under four anions."], "caution": "Some of these results are doubtful; see the notes after them.", "percent_of_stacks_with_a_gap": 100.0, "channel_gap_ev": 1.373, "values": {"electron_barrier_ev": 0.101, "hole_barrier_ev": 3.441, "insulator_gap_ev": 4.915, "density_g_cm3": 3.324, "optical_permittivity": 4.482}, "standard_errors_of_sampling": {"electron_barrier_ev": 0.074, "hole_barrier_ev": 0.057, "insulator_gap_ev": 0.058, "density_g_cm3": 0.024, "optical_permittivity": 0.037}, "standard_deviation_between_stacks_ev": 0.198, "with_the_glass_edges_from": {"r2scan": {"electron_barrier_ev": -0.696, "hole_barrier_ev": 2.669}, "hse06": {"electron_barrier_ev": -0.146, "hole_barrier_ev": 3.32}, "dielectric_dependent_pbe0_at_rest": {"electron_barrier_ev": 0.116, "hole_barrier_ev": 3.576}}, "tests_of_the_structures": {"stacks": {"calculated": 16, "passed": 15, "polarised": 1}, "cells_of_the_glass": {"calculated": 6, "passed": 6}}, "estimate_for_four_sheets": {"how": "No such stack was calculated. Four free sheets' edges are placed by the potentials at their outermost sheet's atoms, in the monolayer's line-up. They are from a 6×6 k-mesh, which can widen the gap by about 0.1 eV.", "electron_barrier_ev": 0.121, "hole_barrier_ev": 3.434, "channel_gap_ev": 1.36}, "definitions": "The barrier for holes is the channel's valence edge less the insulator's, and that for electrons is the insulator's conduction edge less the channel's. By our own rule, the glass's valence edge passes over one filled level for every 20 anions, which in oxides usually puts it 0.2 to 0.7 eV under the highest, and with nitrogen can put it further. Its conduction edge passes over up to as many empty levels that are spread over fewer than ten atoms.", "notes_on_the_results": {"caveats": ["The barriers rest on the dipoles of the film's faces, which the potential and the assumed amount of hydrogen set, and the standard errors leave that out. The potential feels no long-range field, and nothing keeps a film unpolarised. So a stack's barriers are for the film's middle, between faces whose own can differ by up to 1 eV in the stacks that count. An insulator that is grown on a sheet may meet it quite differently, and its screening of the sheet's gap isn't included."]}, "run_times": ["r²SCAN and HSE06 on the channel in our DFT code, 2 runs (3 to 12 atoms): 17 to 235 s each on 16 vCPUs (AMD EPYC, Intel Xeon).", "melt and quench of the film with PET-MAD, 16 runs (142 atoms): 2,357 to 2,629 s each on 4 vCPUs (AMD EPYC).", "relaxation of the sheet on the film with PET-MAD and D3, 16 runs (178 atoms): 310 to 706 s each on 4 vCPUs (AMD EPYC, Intel Xeon).", "r²SCAN+rVV10 relaxation of the stack in our DFT code, 16 runs (178 atoms): 113 to 426 s each on 16 vCPUs (AMD EPYC, Intel Xeon).", "melt, quench and vibrations of the glass with PET-MAD, on its energy's gradient, 6 runs (106 atoms): 3,785 to 3,989 s each on 4 vCPUs (AMD EPYC).", "r²SCAN relaxation of the glass in our DFT code, 6 runs (106 atoms): 157 to 917 s each on 16 vCPUs (AMD EPYC, Intel Xeon).", "levels of the glass in our DFT code, once with HSE06 and twice with dielectric-dependent PBE0, 6 runs (106 atoms): 268 to 999 s each on 16 vCPUs (AMD EPYC, Intel Xeon)."]}